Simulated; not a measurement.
{"formula": "SiO2", "space_group": "P6_3/mmc", "property": "Bader charges", "method": {"name": "r²SCAN, with Bader's analysis of the density", "program": "our DFT code", "known_error": "In our tests on over 100 crystals, our DFT code's and VASP's mean charges of an element differed by 0.01 e in the median, and by about 0.3 e at most, in perchlorates, where our DFT code's match a calculation with all the electrons."}, "notes": ["A Bader charge is not an oxidation state: in a salt it's usually smaller, and in an alloy it also counts how the atoms share the space.", "Our own script averages the atoms' charges, and gives any maximum of the density on a bond between two like atoms of a non-metal or metalloid to those atoms.", "The remaining notes are on the crystal's structure and ground state.", "The gap in r²SCAN is typically 20 to 30% too narrow, by our tests."], "caution": "The crystal's structure or ground state is in some doubt; see the notes after the results.", "values": {"mean_charges_e": {"Si": 3.38, "O": -1.69}, "mean_basin_volumes_Å3": {"Si": 2.6, "O": 18.7}}, "structure": {"cell": {"a": 5.234, "c": 8.541}, "sites": [["Si", "4f", "1/3", "2/3", 0.0624], ["O", "2c", "1/3", "2/3", 0.25], ["O", "6g", 0.5, 0, 0]], "relaxed_in": "r²SCAN", "starting_structure": "a calculated one from the Materials Project"}, "ground_state": {"method": "r²SCAN", "program": "our DFT code", "energy_above_hull_meV_per_atom": 24, "magnetic_order": "none"}, "notes_on_the_results": {"notes": ["The basins leave out 21% of the cell, where the density is under 0.001 electrons per bohr³.", "The remaining notes are on the crystal's structure and ground state.", "The crystal lies 24 meV per atom above another structure of this formula, a measured one (COD 9005017) in space group P3_221."]}, "run_times": {"this_property": ["Our DFT code, r²SCAN single point with Bader charges (12 atoms, 245 k-points): 11 s on 4 vCPUs (AMD EPYC)."]}}